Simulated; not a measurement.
{"formula": "Ni(BrO4)2·6H2O", "space_group": "P-3", "property": "electric field gradients and quadrupole couplings", "method": {"name": "r²SCAN+rVV10", "program": "our DFT code", "known_error": "In our tests on 74 crystals, none a known magnet or with a U, 83 quadrupole couplings lay typically 10% from the measured ones, but small ones can be far off, and in four salts with nearly degenerate d orbitals Fe's Mössbauer splittings were mostly 1.6 to 3 times too large."}, "notes": ["The gradients are for atoms at rest. Vzz is the tensor's principal value of largest size. A coupling is the size of eQVzz/h, for the isotope's tabulated quadrupole moment Q (Stone, IAEA, INDC(NDS)-0833, 2021). A site's number counts its element's sites in the structure's order.", "The gradient at Ni is less sure than the known error says. In our repeats of gradients over 0.3 × 10²¹ V/m² that passed our other checks, our DFT code's and VASP's sizes differed by over a quarter at 17 of 48 sites of Ni and 12 of 44 of Ir, against 4% of all others.", "The gradients are those of the magnetic state, whose order, uneven filling of the orbitals or slight distortion can give a site a gradient or an asymmetry that the structure's symmetry forbids. Where it makes a site's atoms differ, the largest is given. An NQR line leaves out the hyperfine field of that order, which would split it.", "Our tests had no ²H. Where water or a CH₃, NH₃ or NH₄ group turns, a measured coupling is an average, and can be far smaller.", "The remaining notes are on the crystal's structure and ground state.", "Without a U, the gap in r²SCAN+rVV10 of a compound with moments on an open d shell can be several times too narrow.", "r²SCAN+rVV10 can choose the wrong magnetic order, or give one to a crystal that really has none."], "caution": "The crystal's structure or ground state is in some doubt; see the notes after the results.", "values": {"sites": {"Ni": {"Vzz_1e21_V_per_m2": 0.156, "asymmetry": 0.0, "isotope": "61Ni", "quadrupole_coupling_size_MHz": 0.61, "highest_NQR_line_MHz": 0.305}, "H1": {"Vzz_1e21_V_per_m2": 3.74, "asymmetry": 0.11, "isotope": "2H", "quadrupole_coupling_size_MHz": 0.258, "highest_NQR_line_MHz": 0.201}, "H2": {"Vzz_1e21_V_per_m2": 3.83, "asymmetry": 0.11, "isotope": "2H", "quadrupole_coupling_size_MHz": 0.265, "highest_NQR_line_MHz": 0.206}, "Br": {"Vzz_1e21_V_per_m2": -0.22, "asymmetry": 0.0, "Vzz_axis": "along c (towards a neighbouring O)", "isotope": "79Br", "quadrupole_coupling_size_MHz": 1.67, "highest_NQR_line_MHz": 0.835}, "O1": {"Vzz_1e21_V_per_m2": 22.5, "asymmetry": 0.0, "isotope": "17O", "quadrupole_coupling_size_MHz": 13.9, "highest_NQR_line_MHz": 4.17}, "O2": {"Vzz_1e21_V_per_m2": -13.3, "asymmetry": 0.77, "isotope": "17O", "quadrupole_coupling_size_MHz": 8.23, "highest_NQR_line_MHz": 2.26}, "O3": {"Vzz_1e21_V_per_m2": 22.3, "asymmetry": 0.02, "isotope": "17O", "quadrupole_coupling_size_MHz": 13.8, "highest_NQR_line_MHz": 4.13}}}, "structure": {"cell": {"a": 7.84, "c": 4.879}, "sites": [["Ni", "1a", 0, 0, 0], ["H", "6g", 0.1074, 0.359, 0.1515], ["H", "6g", 0.0662, 0.7934, 0.3377], ["Br", "2d", "1/3", "2/3", 0.677], ["O", "2d", "1/3", "2/3", 0.345], ["O", "6g", 0.0828, 0.2401, 0.2489], ["O", "6g", 0.1218, 0.4935, 0.789]], "relaxed_in": "r²SCAN+rVV10", "starting_structure": "a measured one from the Crystallography Open Database"}, "ground_state": {"method": "r²SCAN+rVV10", "program": "our DFT code", "energy_above_hull_meV_per_atom": 128, "magnetic_order": "ferromagnetic", "kind_of_order_is_decided_in_this_method": false}, "notes_on_the_results": {"notes": ["By Löwdin's projections, Br's p orbital along the axis of Vzz holds 0.97 electrons, and the two across it 0.98 each on average. These counts move charge from anions to cations, so they compare only between sites with like neighbours, and to about 0.03 electron. In our tests an imbalance of under 0.2 electron followed the gradient poorly.", "The remaining notes are on the crystal's structure and ground state.", "Its volume ends 11% smaller and its cell's c ends 10% shorter than in the measured structure from which it began. The calculation leaves out thermal and zero-point expansion.", "The magnetic order is undecided, since the lowest states are too close to rank with confidence."]}, "run_times": {"this_property": ["Our DFT code, r²SCAN+rVV10 single point with electric field gradients (29 atoms, 180 k-points, spin-polarised): 32 s on 16 vCPUs (AMD EPYC).", "Our DFT code, r²SCAN+rVV10 single point (29 atoms, 180 k-points, spin-polarised): 29 s on 16 vCPUs (AMD EPYC).", "Together these used 16 vCPU-minutes."]}}